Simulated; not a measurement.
{"formula": "Lu15ScO24", "space_group": "C2", "property": "Pockels effect", "method": {"name": "r²SCAN perturbation theory for χ⁽²⁾, the Raman tensors, the Born charges and the vibrations at Γ, in a clamped cell at 0 K and at low optical frequency", "program": "The DFT code, with our own scripts for combining those by Veithen, Gonze and Ghosez's formula", "known_error": "In our tests on ten bulk crystals with gaps over 1.5 eV in r²SCAN, a main entry was typically 16% from the measured one and 0.6 to 1.3 times it, but three or four times off against films of AlN and GaN, and other entries were rougher."}, "notes": ["r is in Voigt's notation, with x along a, y along b and z normal to both. Symmetry gives the entries that aren't listed, and all change sign in the inverted crystal.", "Each largest value is over all polarisations of the light and directions of the field. The field's sense, which isn't given, is the one that makes r positive, and its parts' signs follow that.", "A field E changes the refractive index n by −n³rE/2.", "The electrons' and the ions' parts are given for the six largest entries only.", "The remaining notes are on the crystal's structure and ground state.", "The gap in r²SCAN is typically 20 to 30% too narrow, by our tests."], "values": {"largest_r_pm_per_V": 0.27, "largest_n3r_pm_per_V": 2.11, "largest_n3r_over_the_permittivity_along_the_field_pm_per_V": 0.16, "of_the_largest_r": {"light_polarised": "at θ = 37° from z and φ = 80° from x", "field": "at θ = 28° from z and φ = 59° from x", "electrons_part_pm_per_V": 0.05, "ions_part_pm_per_V": 0.22, "clamped_permittivity_along_the_field": 12.9, "vibrations_that_give_most": [{"frequency_cm-1": 285, "part_pm_per_V": 0.08, "kinetic_energy": "87% on O"}, {"frequency_cm-1": 314, "part_pm_per_V": 0.07, "kinetic_energy": "89% on O"}]}, "r_pm_per_V": {"r43": -0.25, "r32": -0.24, "r22": 0.14, "r61": 0.09, "r41": -0.08, "r63": -0.05, "r12": 0.04, "r52": -0.04}, "electrons_parts_pm_per_V": {"r43": -0.05, "r32": -0.05, "r22": 0.08, "r61": 0.02, "r41": -0.01, "r63": -0.01}, "ions_parts_pm_per_V": {"r43": -0.19, "r32": -0.18, "r22": 0.07, "r61": 0.06, "r41": -0.07, "r63": -0.04}, "refractive_indices_for_light_polarised": {"at θ = 20° from z and φ = 0° from x": 1.974, "along b": 1.975, "at θ = 70° from z and φ = 180° from x": 1.977}}, "structure": {"cell": {"a": 14.585, "b": 10.322, "c": 10.327, "beta": 134.9}, "sites": [["Lu", "2a", 0, -0.0006, 0], ["Lu", "2a", 0, 0.5, 0], ["Lu", "2b", 0, 0.0658, 0.5], ["Lu", "4c", 0.0004, 0.7814, 0.7491], ["Lu", "4c", 0.0014, 0.2846, 0.75], ["Lu", "4c", 0.2157, 0.5337, 0.4672], ["Lu", "4c", 0.2178, 0.0324, 0.9685], ["Lu", "4c", 0.2488, 0.2844, 0.7155], ["Lu", "4c", 0.249, 0.7815, 0.781], ["Sc", "2b", 0, 0.5666, 0.5], ["O", "4c", 0.0938, 0.4173, 0.4893], ["O", "4c", 0.0978, 0.1533, 0.9892], ["O", "4c", 0.0979, 0.6531, 0.2063], ["O", "4c", 0.0978, 0.9123, 0.706], ["O", "4c", 0.1269, 0.6364, 0.7748], ["O", "4c", 0.1298, 0.1429, 0.4767], ["O", "4c", 0.1302, 0.4245, 0.9788], ["O", "4c", 0.1303, 0.9246, 0.2834], ["O", "4c", 0.1376, 0.6837, 0.5202], ["O", "4c", 0.1416, 0.8794, 0.0211], ["O", "4c", 0.1427, 0.1847, 0.7629], ["O", "4c", 0.1426, 0.3797, 0.2645]], "relaxed_in": "r²SCAN", "starting_structure": "a guess, made by putting other elements into another crystal's structure, and relaxing or resizing it with learned potentials"}, "ground_state": {"method": "r²SCAN", "program": "dft", "energy_above_hull_meV_per_atom": 4, "magnetic_order": "none"}, "notes_on_the_results": {"notes": ["The electrons' response keeps r²SCAN's own gap, which is about 4.2 eV on its k-mesh, though a mesh can miss the band edges. The cell is clamped, as above its acoustic resonances, so the part that a piezoelectric strain adds is left out.", "The product n³r is largest for about the same light and field as r.", "The ratio of n³r to the clamped permittivity along the field is largest for about the same light and field as r."]}, "run_times": {"this_property": ["r²SCAN DFPT Raman tensors and χ⁽²⁾ with their ground state (40 atoms, 2×2×2 k-mesh, 18-point k-mesh for the density and further k-points of its own for the field's response): 20 min on 16 vCPUs (Intel Xeon).", "r²SCAN DFPT Γ-point phonons, permittivity and Born charges with their ground state (40 atoms, 24 k-points, further k-points of its own for the field's response): 13 min on 16 vCPUs (Intel Xeon).", "Together these used 8.6 vCPU-hours."]}}